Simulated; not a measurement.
{"formula": "PrCrB4", "space_group": "Pbam", "property": "altermagnetism and spin splitting", "method": {"name": "r²SCAN", "program": "our DFT code", "known_error": "Its classing of a given order agreed with a second analysis for all 137 antiferromagnets in our tests, so it is as sure as the calculated order and structure."}, "notes": ["The class leaves out the moments of the 4f electrons that are held in the core, and so holds only while those have no order of their own.", "The remaining notes are on the crystal's structure and ground state.", "Pr is calculated as trivalent, with its 4f electrons held in the core, so their moment and levels are left out. Its PAW file is pslibrary's, regenerated with an added f projector that was set by agreement with VASP.", "r²SCAN can give a metal moments that are too large, or that the real one lacks, and can choose the wrong order."], "structure": {"cell": {"a": 6.087, "b": 11.78, "c": 3.59}, "sites": [["Pr", "4g", 0.1216, 0.1518, 0], ["Cr", "4g", 0.124, 0.4181, 0], ["B", "4h", 0.0249, 0.6874, 0.5], ["B", "4h", 0.1108, 0.5449, 0.5], ["B", "4h", 0.1431, 0.9671, 0.5], ["B", "4h", 0.2242, 0.8178, 0.5]], "relaxed_in": "r²SCAN", "starting_structure": "a calculated one from the Materials Project"}, "values": {"is_altermagnet_without_4f_moments": false, "largest_spin_moment_within_a_sphere_without_4f_moments_μB": 1.88, "best_other_order_less_best_altermagnet_meV_per_magnetic_atom": -246}, "ground_state": {"method": "r²SCAN", "program": "our DFT code", "energy_above_hull_meV_per_atom": 0, "magnetic_order_without_4f_moments": "antiferromagnetic"}, "notes_on_the_results": {"notes": ["In the calculated order, spins are opposed in all of the Cr–Cr pairs at 2.45 Å. The real crystal's pattern can be another.", "It isn't an altermagnet, since an inversion takes one spin's atoms to the other's, which makes the two spins' bands the same at every k-point. Of the orders that were searched, the best altermagnet lies 246 meV per Cr higher. That compares the best order of each sort on the structure and k-points of the search's rougher runs, and so leaves out what each gains by relaxing."]}}